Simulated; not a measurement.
{"formula": "ZnCoSi2O6", "space_group": "C2/c", "property": "Bader charges", "method": {"name": "r²SCAN+U (U = 2.3 eV on Co), with Bader's analysis of the density", "program": "our DFT code", "known_error": "In our tests on over 100 crystals, our DFT code's and VASP's mean charges of an element differed by 0.01 e in the median, and by about 0.3 e at most, in perchlorates, where our DFT code's match a calculation with all the electrons."}, "notes": ["Sites are numbered by element in the order of the structure's list, and are given only where an element's atoms differ by 0.05 e or more.", "A Bader charge is not an oxidation state: in a salt it's usually smaller, and in an alloy it also counts how the atoms share the space.", "Our own script averages the atoms' charges, and gives any maximum of the density on a bond between two like atoms of a non-metal or metalloid to those atoms.", "The remaining notes are on the crystal's structure and ground state.", "In our tests on oxides, the gap in r²SCAN with a U missed measured ones by 0.5 eV on average, and was about as often too wide as too narrow.", "r²SCAN+U can choose the wrong magnetic order, or give one to a crystal that really has none."], "values": {"mean_charges_e": {"Zn": 1.37, "Co": 1.45, "Si": 3.33, "O": -1.58}, "charges_of_unlike_sites_e": {"O1": -1.52, "O2": -1.54, "O3": -1.69}, "mean_basin_volumes_Å3": {"Zn": 10.6, "Co": 9.3, "Si": 2.8, "O": 14.1}}, "structure": {"cell": {"a": 9.753, "b": 9.132, "c": 5.304, "beta": 111.01}, "sites": [["Zn", "4e", 0, 0.2357, 0.25], ["Co", "4e", 0, 0.8981, 0.25], ["Si", "8f", 0.1961, 0.4154, 0.7298], ["O", "8f", 0.1201, 0.259, 0.6241], ["O", "8f", 0.1246, 0.084, 0.1514], ["O", "8f", 0.1427, 0.4732, 0.9709]], "relaxed_in": "r²SCAN+U (U = 2.3 eV on Co)", "starting_structure": "a calculated one from the Materials Project"}, "ground_state": {"method": "r²SCAN+U", "program": "our DFT code", "energy_above_hull_meV_per_atom": 12, "magnetic_order": "antiferromagnetic"}, "run_times": {"this_property": ["Our DFT code, r²SCAN+U single point with Bader charges (40 atoms, 80 k-points, spin-polarised): 2.2 min on 16 vCPUs (AMD EPYC)."]}}